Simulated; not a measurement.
{"formula": "Bi6SeO12", "space_group": "R-3", "property": "vacancy", "of": {"defect": "Se vacancy", "charge": 0}, "method": {"name": "r²SCAN supercell, relaxed in a fixed cell", "program": "dft", "known_error": "In 25 pure metals the vacancy's energy was 0.3 eV from the measured one on average and up to 1.1 eV off, and five vacancies other than O's in compounds with a gap were 0.2 to 1.1 eV too low; no alloy or metallic compound was checked, and of magnetic compounds only two oxides, whose O vacancies were 0.3 and 0.9 eV too high."}, "notes": ["Only the neutral defect was calculated, though in a crystal with a gap a charged one may cost less.", "The values leave out spin–orbit coupling.", "The remaining notes are on the crystal's structure and ground state.", "With spin–orbit coupling a gap in r²SCAN is usually too narrow, so it needn't be nearer the real one than the gap without."], "structure": {"cell": {"a": 10.412, "c": 9.186}, "sites": [["Bi", "18f", 0.0471, 0.2372, 0.6597], ["Se", "3a", 0, 0, 0], ["O", "18f", 0.0363, 0.161, 0.8894], ["O", "18f", 0.0399, 0.203, 0.3922]], "relaxed_in": "r²SCAN", "starting_structure": "a calculated one from the Alexandria database"}, "values": {"formation_energy_with_its_atom_put_in_its_element_eV": null, "element_as": null, "change_of_net_moment_muB": null}, "ground_state": {"method": "r²SCAN", "program": "dft", "energy_above_hull_meV_per_atom": 103, "magnetic_order": "none"}, "notes_on_the_results": {"notes": ["Its energy isn't settled. Of the 39 atoms over 5.0 Å away, it moves 19 by more than the 0.5 Å that is allowed. The largest such move is O's 1.35 Å, so the supercell may be too small for it, or the crystal unstable. The crystal itself has a lower form, into which the defect lets it relax. With the atom put back, the supercell of 76 atoms relaxes to 5 meV per atom under the crystal, or 0.35 eV in all. There O has moved furthest, by 1.84 Å, and to within 0.1 Å the space group is P1. In a supercell of 76 atoms that repeats every 10.4 Å, the calculation gave 4.63 eV for the vacancy, against trigonal Se (space group P3_121). The vacancy is set against the supercell relaxed without it, which lies 0.35 eV under the undistorted crystal. A lone vacancy's energy in this crystal may be very different, so nothing here counts as a value. A learned potential (PET-OMat) gave DFT its first guess. Six further starting structures for DFT had a new bond or two between the vacancy's anions, or one anion moved into the empty site. Those gave no clearly lower form.", "The remaining notes are on the crystal's structure and ground state.", "Without spin–orbit coupling, a wide gap in r²SCAN of an oxide of Bi is typically within about 10% of the measured edge of absorption."]}, "run_times": {"this_property": ["The learned potential PET-OMat, relaxations of a supercell with a vacancy (75 atoms, 1 defect position): 55 s on 16 vCPUs (Intel Xeon).", "r²SCAN relaxation in a fixed cell, 12 runs (9 k-points): from 53 s (75 atoms, 15 steps) to 8.3 min (75 atoms, 35 steps) on 16 vCPUs, summing to 38 min.", "r²SCAN single point, 21 runs: from 18 s (75 atoms, 9 k-points) to 2.8 min (75 atoms, 9 k-points, spin-polarised) on 16 vCPUs (Intel Xeon), summing to 27 min.", "r²SCAN single point, 2 runs (19 atoms): 7 s (36 k-points) and 8 s (4×4×4 k-mesh) on 4 vCPUs (AMD EPYC).", "Together these used 18 vCPU-hours.", "Its runs, timed or not, include those on the perfect crystal, but not any shared ones behind its element's energy."]}}